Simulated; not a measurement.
{"formula": "VRh4Zn2Sn", "space_group": "P4/mmm", "property": "altermagnetism and spin splitting", "method": {"name": "r²SCAN", "program": "dft", "known_error": "Its classing of a given order agreed with a second analysis for all 137 antiferromagnets in our tests, so it is as sure as the calculated order and structure."}, "notes": ["In the calculated order, spins are opposed in all of the V–V pairs at 4.31 Å and in none at 6.10 Å. The real crystal's pattern can be another.", "The values leave out spin–orbit coupling.", "The remaining notes are on the crystal's structure and ground state.", "r²SCAN can give a metal moments that are too large, or that the real one lacks, and can choose the wrong order."], "structure": {"cell": {"a": 4.312, "c": 6.12}, "sites": [["V", "1a", 0, 0, 0], ["Rh", "4i", 0, 0.5, 0.2431], ["Zn", "1b", 0, 0, 0.5], ["Zn", "1c", 0.5, 0.5, 0], ["Sn", "1d", 0.5, 0.5, 0.5]], "relaxed_in": "r²SCAN", "starting_structure": "a calculated one from the Open Quantum Materials Database"}, "values": {"is_altermagnet": false, "largest_spin_moment_within_a_sphere_μB": 1.3}, "ground_state": {"method": "r²SCAN", "program": "dft", "energy_above_hull_meV_per_atom": 28, "magnetic_order": "antiferromagnetic"}, "notes_on_the_results": {"notes": ["It isn't an altermagnet, since a translation takes one spin's atoms to the other's, which makes the two spins' bands the same at every k-point. None of the orders that were searched is one."]}}